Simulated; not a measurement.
{"formula": "NaVBr4", "space_group": "P-1", "property": "relaxed structure and formation energy", "method": {"name": "r²SCAN+U+rVV10 (U = 1 eV on V)", "program": "dft", "known_error": "On oxides and halides with a U in our tests, it missed measured formation enthalpies by 0.03 eV per atom and volumes by 2% on average. Its competing phases and elements may have used any of our builds. Put on one zero, their energies agreed within 0.13 meV per atom in nine of ten, but about one magnetic run in fifty ended in another state."}, "notes": ["A learned potential took the relaxation's first steps, and DFT finished it. No distortion of lower symmetry was looked for, except any that an order of spins or orbitals brings, so the crystal may be unstable against one.", "The hull is built from a list of measured and predicted phases of these elements, in the same method. Most of those were relaxed by a learned potential and then loosely by DFT, which in a few left the potential's cell as it was.", "The energies of the metals with a U, and of O₂, F₂ and Cl₂, each have a shift that is fitted to measured formation enthalpies.", "A label such as Br1 counts that element's sites, in the structure's order.", "The formation energy is relative to bcc Na, V's fitted energy and solid Br₂.", "Our list of phases has no other structure of this formula, so none was compared.", "In our tests on five chlorides and bromides, the gap in r²SCAN with a U was up to 1.5 eV too narrow.", "r²SCAN+U+rVV10 can choose the wrong magnetic order, or give one to a crystal that really has none.", "With a U, an order of the d orbitals can distort a crystal far more than it really does."], "caution": "Some of these results are doubtful; see the notes after them.", "values": {"formation_energy_eV_per_atom": -1.263, "energy_above_hull_meV_per_atom": 36, "band_gap_eV": 1.08, "gap_is_direct": false, "least_direct_gap_eV": 1.34, "density_g_per_cm3": 3.96, "volume_Å3_per_atom": 27.47, "magnetic_order": "ferromagnetic", "kind_of_order_is_decided_in_this_method": false, "net_moment_μB_per_formula_unit": 2.0, "dimensions_of_bonding": 2, "is_polar": false, "nearest_neighbours_Å": {"V–Br": 2.51, "Na–Br": 2.87}, "neighbours": {"Na": "6 Br (4 at 2.87 and 2 at 2.89 Å) [NaBr₆ octahedron, angles 78 to 102°]", "V": "6 Br (2 at 2.51, 2 at 2.57 and 2 at 2.63 Å) [VBr₆ octahedron, angles 86 to 94°]", "Br1": "2 V at 2.57 and 2.63 Å and 1 Na at 2.89 Å", "Br2": "1 V at 2.51 Å and 2 Na at 2.87 Å"}, "shortest_distances_of_other_pairs_Å": {"Na–Na": 3.82, "V–V": 3.82}, "lowest_mixture_of_other_formulas": [{"formula": "VBr3", "space_group": "P-1", "share_of_atoms": 0.667, "formation_energy_eV_per_atom": -1.048, "structure_is_by_analogy": true}, {"formula": "NaBr", "space_group": "Fm-3m", "share_of_atoms": 0.333, "formation_energy_eV_per_atom": -1.8, "structure_is_from": "the Materials Project"}], "energy_above_that_mixture_meV_per_atom": 36}, "structure": {"cell": {"a": 3.818, "b": 6.12, "c": 7.06, "alpha": 87.87, "beta": 89.93, "gamma": 88.98}, "sites": [["Na", "1a", 0, 0, 0], ["V", "1f", 0.5, 0, 0.5], ["Br", "2i", 0.0037, 0.2356, 0.6372], ["Br", "2i", 0.4922, 0.2474, 0.2079]], "relaxed_in": "r²SCAN+U+rVV10 (U = 1 eV on V)", "before_relaxation": {"source": "a calculated one from the Alexandria database", "space_group": "P2/m", "cell": {"a": 6.781, "b": 3.858, "c": 7.276, "beta": 92.89}, "sites": [["Na", "1a", 0, 0, 0], ["V", "1f", 0, 0.5, 0.5], ["Br", "2m", 0.2138, 0, 0.373], ["Br", "2n", 0.2197, 0.5, 0.7886]]}}, "notes_on_the_results": {"notes": ["The crystal's relaxation began in space group P2/m with 6 atoms in the primitive cell, and didn't keep that symmetry.", "Through its 6 Br, Na shares edges with 2 Na and 4 V. Through its 6 Br, V shares edges with 4 Na and 2 V.", "The strongest bonds, judged by their lengths, form layers, and the shortest contact between those is Br–Br at 3.71 Å.", "The magnetic order is undecided, since the lowest states are too close to rank with confidence.", "The gap depends on the order: in r²SCAN+U+rVV10 and on the same k-points, another state, with opposed spins and no net moment, has a gap that is 0.05 eV wider.", "Occupations of the d shells' natural orbitals, out of 1 for each spin, with U = 1 eV on V: V, majority 1.00, 0.99, 0.39, 0.25, 0.16 and minority 0.25, 0.21, 0.09, 0.06, 0.04.", "The electrons with a U may settle in several states, and this is the lowest that a search found in this cell. The orbitals with a U have less symmetry than the starting structure, and the atoms were free to follow.", "The band gap is indirect, from the zone-boundary point k = (0, 0.5, 0.5) to a point near k = (0.37, 0.41, 0.28). Both edges of the gap belong to the majority spin. The least direct gap within one spin lies at a point near k = (0.04, −0.47, 0.33). Here k is in the reciprocal axes of the conventional cell."]}, "run_times": {"relaxation_and_ground_state": ["The learned potential PET-OMat, first guess at the structure, which DFT may not use (6 atoms): 7 s on 4 vCPUs (AMD EPYC).", "r²SCAN+U+rVV10 single point, 23 runs: from 8 s (6 atoms, 40 k-points, light settings) to 34 s (12 atoms, 24 k-points, spin-polarised, light settings) on 4 vCPUs (Intel Xeon), summing to 7.7 min.", "r²SCAN+U+rVV10 single point, 5 runs (spin-polarised, light settings): from 7 s (12 atoms, 48 k-points) to 22 s (24 atoms, 12 k-points) on 16 vCPUs, summing to 61 s.", "r²SCAN+U+rVV10 search for the lowest filling of the orbitals, 3 runs (6 atoms, 18 k-points, spin-polarised, light settings): 27 s to 3.8 min each on 4 vCPUs (Intel Xeon), summing to 6.4 min.", "r²SCAN+U+rVV10 relaxation, 6 runs (spin-polarised): from 8 s (6 atoms, 48 k-points, 8 steps) to 29 s (12 atoms, 120 k-points, 2 steps) on 16 vCPUs, summing to 1.8 min.", "r²SCAN+U+rVV10 single point with band energies, 2 runs (6 atoms, 240 k-points, spin-polarised): 15 s (bands at 52 k-points) and 18 s (bands at 194 k-points) on 16 vCPUs (Intel Xeon).", "Together these used 1.9 vCPU-hours."]}}